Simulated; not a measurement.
{"formula": "LaSb", "space_group": "Fm-3m", "property": "relaxed structure and ground state", "method": {"name": "PBE", "program": "VASP 6.6.1", "in_general": "The crystal is relaxed with density functional theory in VASP, a plane-wave PAW code, using PBE, a GGA functional, with spin. DFT starts from a learned potential's guess (PET-MAD or PET-OMat) where that lies near the starting structure, and from the starting structure too where the guess goes far. A few collinear magnetic orders are tried wherever a moment survives, and the relaxation keeps the starting symmetry unless such an order lowers it. All this is at 0 K, for perfectly ordered crystals, without zero-point energy, spin–orbit coupling, a Hubbard U or long-range dispersion forces. VASP gives the energies, forces and stresses, and our own optimiser moves the atoms and the cell, with the stress corrected for the finite cutoff."}, "values": {"volume_Å3_per_atom": 35.11, "density_g_per_cm3": 6.16, "formation_energy_eV_per_atom": -1.273, "band_gap_eV": 0.0, "magnetic_order": "none"}, "structure": {"cell": {"a": 6.549}, "sites": [["La", "4a", 0, 0, 0], ["Sb", "4b", 0.5, 0.5, 0.5]], "relaxed_in": "PBE", "starting_structure": "a measured one from the Crystallography Open Database", "before_relaxation": {"space_group": "Fm-3m", "cell": {"a": 6.49}, "sites": [["La", "4a", 0, 0, 0], ["Sb", "4b", 0.5, 0.5, 0.5]]}}, "measured": ["Measured at an unlisted temperature: a = 6.490 Å (Abdusalyamova et al., Journal of the Less-Common Metals 166, 221, 1990; COD 1537613). The relaxed volume is 2.8% larger."], "notes_on_the_results": {"notes": ["Relaxed LaSb: space group Fm-3m, 2 atoms in the primitive cell, 35.11 Å³ per atom, 6.16 g/cm³", "Neighbours: La has 6 Sb at 3.27 Å [octahedron]. Sb has 6 La at 3.27 Å [octahedron].", "Formation energy: −1.273 eV per atom, from double hcp La (space group P6_3/mmc) and rhombohedral Sb (space group R-3m).", "Magnetism: no moments. No lower state came from starting with parallel spins.", "Band gap (PBE): none, as the valence and conduction bands overlap, by at least 0.37 eV. The density of states at the Fermi level, averaged over about 0.1 eV, is 0.12 per eV per atom."]}, "run_times": {"this_calculation": ["VASP, PBE single point, 3 runs (2 atoms, light settings): from 9 s (8×8×8 k-mesh) to 14 s (8×8×8 k-mesh, spin-polarised) on 16 vCPUs (Intel Xeon), summing to 34 s.", "The learned potential PET-OMat, finite-difference Hessian to precondition DFT's relaxation, 2 runs (2 atoms): 8 s each on 4 vCPUs (Intel Xeon).", "VASP, PBE relaxation, 2 runs (2 atoms): 15 s (12×12×12 k-mesh, 1 step) and 18 s (9×9×9 k-mesh, 2 steps) on 16 vCPUs (Intel Xeon).", "VASP, PBE single point with band energies (2 atoms, 9×9×9 k-mesh, bands at 259 k-points): 24 s on 16 vCPUs (Intel Xeon).", "Together these used 25 vCPU-minutes."]}}